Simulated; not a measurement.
{"formula": "CaAu3In3", "space_group": "Pmmn", "property": "orbital make-up of the electronic states", "method": {"name": "r²SCAN, with Löwdin's projections of the states", "program": "our DFT code", "known_error": "In our tests on 61 crystals, our DFT code and VASP agreed within 0.05 eV on a centre and 1 point on a share nine times in ten, but another choice of orbitals often changes a share by 10 to 60% of itself, and typically moves a centre by 0.1 eV, or by 0.3 for an early metal's d and 0.7 for a metal's p."}, "notes": ["Our DFT code projects the states on free atoms' orbitals, made orthogonal by Löwdin's method, and our own script averages over energy, so counts and shares are approximate.", "A shell's centre is the mean energy of the middle 80% of its filled states, over all its element's atoms, and its marks are the means around their 10% and 90% points. Its count includes its share of the bonds, so a formally empty shell has one too.", "Energies are from the Fermi level, and states are counted down to −12 eV, or −17 for In 5s and In 5p. A shell may have gaps between its marks, so its centre is a mean and needn't be a level. Weight in a distant band can pull a mark far out, and the centre too.", "Densities of states are of both spins, and are converged to about 5%, except beside narrow peaks and in dips. Those at the Fermi level are averaged over about 0.1 eV, so beside a steep edge they take in its tail.", "The rest of the states lies in shells that aren't named, such as most elements' outer s, or in no orbital, as between the atoms. Most metals' empty p shells aren't projected on, so their neighbours' counts and shares take in part of that weight.", "The empty d shell of Ca is projected on for the shares, and not for the counts.", "The d shell of Ca is wide enough to take in part of the neighbours' states, so its weight at the Fermi level can be too high.", "These states are calculated without spin–orbit coupling, which would split Au 5d and In 5p."], "structure": {"origin_choice": 2, "cell": {"a": 4.5, "b": 7.743, "c": 9.19}, "sites": [["Ca", "2a", 0.25, 0.25, 0.2142], ["Au", "2b", 0.25, 0.75, 0.4493], ["Au", "4e", 0.25, 0.0113, 0.9079], ["In", "2b", 0.25, 0.75, 0.1333], ["In", "4e", 0.25, 0.048, 0.616]], "relaxed_in": "r²SCAN", "starting_structure": "a calculated one, made by putting other elements into a structure from the Materials Project or the Crystallography Open Database and relaxing it with the learned potential PET-OMat"}, "values": {"filled_shells": {"Au 5d": {"electrons_per_atom": 9.7, "centre_eV": -4.94, "lower_mark_eV": -6.0, "upper_mark_eV": -3.6}, "In 5s": {"electrons_per_atom": 1.3, "centre_eV": -5.58, "lower_mark_eV": -8.8, "upper_mark_eV": -1.2}, "In 5p": {"electrons_per_atom": 2.3, "centre_eV": -3.35, "lower_mark_eV": -7.3, "upper_mark_eV": -0.5}}, "states_at_the_fermi_level_per_eV_per_atom": 0.32, "mean_states_per_eV_per_atom_in_ranges_from_the_fermi_level": {"−1.5 to 0 eV": 0.37, "−0.3 to 0 eV": 0.34, "0 to 0.3 eV": 0.32, "0 to 1.5 eV": 0.31}, "shares_at_the_fermi_level_percent": {"In 5p": 50, "Ca 3d": 12, "In 5s": 12, "Au 5d": 9, "the rest": 17}, "states_at_the_fermi_level_per_eV_per_atom_of_its_element": {"Ca 3d": 0.27, "Au 5d": 0.068, "In 5s": 0.088, "In 5p": 0.37}}, "ground_state": {"method": "r²SCAN", "program": "our DFT code", "energy_above_hull_meV_per_atom": 9, "magnetic_order": "none"}, "notes_on_the_results": {"notes": ["Within 1.5 eV of the Fermi level the density of states, per eV and atom and averaged over about 0.1 eV, is highest (0.41) at −0.60 eV. Within 1.5 eV of the Fermi level it is lowest (0.29) at +1.15 eV."]}, "run_times": {"this_property": ["Our DFT code, r²SCAN single point with density of states, 2 runs (14 atoms, 160 k-points, 945-point k-mesh for the density of states): 41 to 47 s each on 16 vCPUs (AMD EPYC).", "Of these, the runs added for the analysis of the shells (methods run: r²SCAN) used 11 vCPU-minutes.", "Of these, the runs added for the analysis of the Fermi level (methods run: r²SCAN) used 13 vCPU-minutes.", "A calculation may also rest on runs that weren't added for it."]}}